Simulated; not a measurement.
{"formula": "HfTiS6", "space_group": "Pm", "property": "Seebeck coefficient against doping and temperature", "of": {"carriers": "electrons"}, "method": {"name": "Boltzmann equation at a constant relaxation time, on HSE06's bands with spin–orbit coupling, as our own script fitted them to its levels and r²SCAN's", "program": "The DFT code and BoltzTraP2 26.3.1", "known_error": "In our tests on 16 doped crystals with gaps under 1 eV in r²SCAN, it missed 66 measured coefficients by 20 μV/K in the median, and nine in ten by under 70. Our checks add no k-points between the lines that a note describes, so a value can occasionally be off by several times what they show, above all where many bands cross near an edge, as in a supercell."}, "notes": ["Each mass is that of one parabolic band with as many electrons and the same conductivity or Seebeck coefficient.", "While one sign of carrier conducts, the coefficient depends on how the relaxation time changes with energy, and not on its length. The second set of values has scattering in proportion to the density of states, which in doped crystals missed measurements by more, nearly always falling short, and sometimes had the wrong sign.", "The highest power factor is sought among the dopings of 10¹⁷ to 10²¹ per cm³ that give the coefficient the carriers' own sign, and leave the Fermi level within 0.5 eV of the gap.", "Doping only moves the Fermi level in the static crystal's bands, which is crude at 10²¹ per cm³. Phonon drag and polarons are left out, and whether the crystal can be so doped or so heated isn't calculated."], "caution": "Some of these results are doubtful; see the notes after them.", "values": {"net_doping_per_cm3": [1e+18, 1e+19, 1e+20, 1e+21], "seebeck_coefficient_microvolt_per_K": {"300 K": [-538, -341, -156, -36], "600 K": [-618, -420, -225, -67], "900 K": [-662, -465, -269, -96]}, "seebeck_coefficient_with_scattering_by_density_of_states_microvolt_per_K": {"300 K": [-492, -296, -125, -2], "600 K": [-579, -381, -190, -33], "900 K": [-623, -426, -230, -60]}, "seebeck_coefficient_by_axis_microvolt_per_K": {"best conducting": {"300 K": [-542, -345, -160, -40], "600 K": [-623, -425, -231, -72], "900 K": [-668, -471, -275, -98]}, "second": {"300 K": [-530, -333, -148, 3], "600 K": [-598, -399, -203, -22], "900 K": [-635, -439, -242, -85]}, "third": {"300 K": [-485, -286, -89, null], "600 K": [-541, -342, -144, null], "900 K": [null, null, null, null]}}, "conductivity_over_relaxation_time_1e18_per_ohm_m_s": {"300 K": [0.033, 0.33, 3.2, 24], "600 K": [0.03, 0.3, 2.9, 23], "900 K": [0.027, 0.27, 2.7, 22]}, "conductivity_over_relaxation_time_by_axis_1e18_per_ohm_m_s": {"best conducting": {"300 K": [0.079, 0.78, 7.7, 65], "600 K": [0.075, 0.74, 7.3, 62], "900 K": [0.069, 0.69, 6.8, 59]}, "second": {"300 K": [0.017, 0.17, 1.6, 7.6], "600 K": [0.014, 0.14, 1.3, 6.7], "900 K": [0.011, 0.11, 1.1, 6.4]}, "third": {"300 K": [0.0036, 0.034, 0.25, null], "600 K": [0.0019, 0.019, 0.15, null], "900 K": [null, null, null, null]}}, "undoped_seebeck_coefficient_microvolt_per_K": {"900 K": 18}, "undoped_seebeck_coefficient_with_scattering_by_density_of_states_microvolt_per_K": {"900 K": -153}, "undoped_seebeck_coefficient_by_axis_microvolt_per_K": {"best conducting": {"900 K": -157}, "second": {"900 K": 472}, "third": {"900 K": 261}}, "undoped_conductivity_over_relaxation_time_1e18_per_ohm_m_s": {"900 K": 0.0011}, "undoped_conductivity_over_relaxation_time_by_axis_1e18_per_ohm_m_s": {"best conducting": {"900 K": 0.0025}, "second": {"900 K": 0.00092}, "third": {"900 K": 6.1e-05}}, "undoped_carriers_of_each_sign_per_cm3": {"900 K": 2.1e+16}, "fermi_level_above_the_conduction_band_bottom_eV": {"300 K": [-0.1, -0.04, 0.04, 0.25], "600 K": [-0.25, -0.13, 0.0, 0.23], "900 K": [-0.42, -0.24, -0.05, 0.22]}, "conductivity_mass_in_electron_masses": {"300 K": [0.85, 0.86, 0.88, 1.2], "600 K": [0.93, 0.94, 0.96, 1.2], "900 K": [1.0, 1.0, 1.1, 1.3]}, "seebeck_mass_in_electron_masses": {"300 K": [1.4, 1.4, 1.4, 1.2], "600 K": [1.3, 1.3, 1.3, 1.1], "900 K": [1.2, 1.2, 1.2, 1.1]}, "highest_power_factor_over_relaxation_time_1e10_W_per_m_K2_s": {"300 K": 7.8, "600 K": 17, "900 K": 25}, "doping_at_that_power_factor_per_cm3": {"300 K": 1e+20, "600 K": 2e+20, "900 K": 4e+20}, "seebeck_coefficient_at_that_power_factor_microvolt_per_K": {"300 K": -151, "600 K": -164, "900 K": -167}, "gap_of_these_bands_eV": 1.46}, "structure": {"cell": {"a": 5.057, "b": 3.504, "c": 8.9, "beta": 97.42}, "sites": [["Hf", "1a", 0, 0, 0], ["Ti", "1b", 0.4307, 0.5, 0.693], ["S", "1a", 0.1906, 0, 0.5274], ["S", "1a", 0.4762, 0, 0.8937], ["S", "1a", 0.5918, 0, 0.525], ["S", "1b", 0.2493, 0.5, 0.1775], ["S", "1b", 0.8384, 0.5, 0.1812], ["S", "1b", 0.952, 0.5, 0.7899]], "relaxed_in": "r²SCAN+rVV10", "starting_structure": "a calculated one from the Open Quantum Materials Database"}, "ground_state": {"method": "r²SCAN+rVV10", "program": "dft", "energy_above_hull_meV_per_atom": 11, "magnetic_order": "none"}, "notes_on_the_results": {"notes": ["The bands are r²SCAN's, corrected by a fit to HSE06's own levels at 61 k-points. Near the edges the fit misses a point that is left out of it by about 4 meV, on average.", "The bands have a gap of 1.46 eV, against a gap of 0.85 eV in r²SCAN with spin–orbit coupling.", "Within 0.3 eV of their bottom, the conduction bands have minima at the zone-boundary point k = (0, 0, 0.5) (one valley). Here k is in the reciprocal axes of the conventional cell. Valleys with a barrier of under 15 meV between them count as one. Where two bands cross, the interpolation can make the crossing look like a valley.", "The sums count the calculated bands' states within 1.2 eV of the band edges, with BoltzTraP2's limit on the Fermi function's argument (fd._FD_XMAX) set to 60. For the second set, our script finds the mean squared velocity at each energy in bins of 0.005 meV, on up to eight randomly shifted k-meshes.", "BoltzTraP2 interpolated the bands from 723 k-points that symmetry leaves distinct, and misses further points near the edges by about 1 meV. The crystal's lattice planes lie up to 8.8 Å apart, so each k-point near a band edge was put on a line of 12 across the zone, at right angles to those planes. As a check, the sums were repeated with lines of half as many, and with a Fourier series that is smoother from one line to the next, each time with other random shifts. That changes the given tables of Seebeck coefficients and conductivities by 2% or less, with a coefficient's size taken as at least 86 μV/K and at most 500. Any that it changes by over 5%, or doesn't give, is null, as is an axis's coefficient wherever its conductivity is. So is any mass or power factor that rests on one, or itself changes by over 10%, or whose best doping isn't settled. The values along an axis are null wherever it conducts under 2% as well as the best, since the fit's errors of a few meV can exceed the bands' own dispersion along it.", "The undoped values hang on the gap, and the coefficient above all on the assumption that electrons and holes have the same relaxation time. At 900 K the two sets disagree even in its sign, so the bands alone don't settle it. At 900 K they hold only for a perfect crystal, since a real one's defects can outnumber so few carriers. At 300 and 600 K so few carriers cross the gap that they aren't given.", "The values without an axis are for grains of all orientations side by side. In so low a symmetry the axes are the conductivity's principal ones, which are found anew at each doping and temperature. It can conduct under 5% as well along the third as it does at best, so the coefficient there is of little use, and a few carriers of the other sign can set it.", "The remaining notes are on the crystal's structure and ground state.", "At its size, the gap in r²SCAN+rVV10 is typically 20 to 40% too narrow, by our tests, and can be under half the real one."]}, "run_times": {"this_property": ["r²SCAN single point, 2 runs (8 atoms): 9 s (72 k-points) and 16 s (252 k-points) on 4 vCPUs (AMD EPYC).", "r²SCAN single point with band energies (8 atoms, 150 k-points, bands at 244 k-points): 11 s on 16 vCPUs (AMD EPYC).", "r²SCAN single point with band energies (8 atoms, 150 k-points, bands at 22 k-points): 13 s on 4 vCPUs (AMD EPYC).", "r²SCAN+SOC single point with band energies, 6 runs (8 atoms, 120 k-points): from 9 s (bands at 15 k-points) to 29 s (bands at 126 k-points) on 16 vCPUs (AMD EPYC), summing to 2.0 min.", "Gaussian-process model of a hybrid's correction to the bands, 3 runs: 4 to 6 s each on 4 vCPUs (Intel Xeon), summing to 15 s.", "HSE06+SOC single point with band energies, 2 runs (8 atoms, 32 k-points, light settings): 70 s (bands at 20 k-points) and 99 s (bands at 26 k-points) on 16 vCPUs (AMD EPYC).", "r²SCAN+SOC single point with band energies, 2 runs (8 atoms, 120 k-points): 36 s (bands at 141 k-points) and 39 s (bands at 142 k-points) on 16 vCPUs (Intel Xeon).", "BoltzTraP2, band interpolation and Boltzmann transport, 3 runs (8 atoms, 20 bands): from 38 s (543 irreducible k-points) to 39 s (723 irreducible k-points) on 4 vCPUs (AMD EPYC), summing to 1.9 min.", "BoltzTraP2, band interpolation and search for valleys (8 atoms, 20 bands, 446 irreducible k-points): 7 s on 4 vCPUs (AMD EPYC).", "Together these used 1.9 vCPU-hours."]}}